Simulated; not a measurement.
{"formula": "AgSn3Se6", "space_group": "R3", "property": "optical response and colour of a metal", "method": {"name": "r²SCAN+rVV10", "program": "dft", "known_error": "In our tests on 21 metals, its reflectance near 633 nm missed the measured one by 4 percentage points in the median, but by 19 to 28 in copper, TiN and AuAl₂, and in an earlier test by 38 in VN."}, "notes": ["The spectrum is that of independent particles, without local fields or spin–orbit coupling. The free electrons' damping isn't calculated, but taken as 0.1 eV. The transitions between bands are smeared by 0.1 eV, and their lifetimes, which would smooth peaks and dips, are left out.", "A reflectance is a flat surface's at normal incidence, and the colour is that of its mirror reflection in daylight. They and ε are means over polarisations. The film is free-standing and has that mean ε, and the sunlight is AM1.5G. The sphere is far smaller than the wavelength, and a value for a range is a mean over photon energy. The dip is the lowest clear local minimum from 390 to 750 nm, and its place is only rough.", "The lowest plasmon is taken as the first energy at which ε₁ rises through zero with an ε₂ under 2, or under 5 if that zero is sharp. The strongest peak of energy loss can lie far higher. Over 8 eV ε₁ often grazes zero, so the plasmon can be many eV wide, and another zero could have counted. Its energy hasn't been tested against measurement."], "values": {"unscreened_plasma_energy_of_free_electrons_eV": 1.83, "least_unscreened_plasma_energy_over_polarisations_eV": 1.17, "polarisation_of_plasmon_and_onset": "across c", "lowest_plasmon_eV": 16.73, "interband_onset_eV": 0.47, "reflectance_percent": {"450 nm": 40, "550 nm": 40, "633 nm": 36, "650 nm": 36}, "permittivity_at_633_nm": {"ε1": 12, "ε2": 8.5}, "dip_in_reflectance": {"wavelength_nm": 390, "reflectance_percent": 29}, "interband_ε2": {"0.5 eV": 2.0, "0.75 eV": 5.3, "1 eV": 9.5, "1.25 eV": 7.9, "1.5 eV": 6.2, "2 eV": 8.5, "3 eV": 8.1, "5 eV": 12}, "colour_CIELAB": {"L*": 68, "a*": -3, "b*": 0, "C*": 3}, "sunlight_absorbed_by_an_opaque_piece_percent": 64, "daylight_through_a_10_nm_film_percent": 36, "width_of_hyperbolic_range_eV": 0.11, "absorption_of_a_small_sphere_in_water_um2_per_um3": {"400 to 700 nm": 12, "700 to 1350 nm": 4.0}, "mean_interband_ε2_from_800_to_2500_nm": 6.8}, "structure": {"cell": {"a": 6.88, "c": 18.885}, "sites": [["Ag", "3a", 0, 0, 0], ["Sn", "3a", 0, 0, 0.2208], ["Sn", "3a", 0, 0, 0.4195], ["Sn", "3a", 0, 0, 0.7436], ["Se", "9b", 0.0113, 0.3744, 0.9973], ["Se", "9b", 0.0416, 0.6974, 0.5016]], "relaxed_in": "r²SCAN+rVV10", "starting_structure": "a calculated one from the Alexandria database"}, "ground_state": {"method": "r²SCAN+rVV10", "program": "dft", "energy_above_hull_meV_per_atom": 94, "magnetic_order": "none"}, "notes_on_the_results": {"notes": ["The free electrons' plasma energy is 1.83 eV (2.1 across c and 1.2 along c). The plasmon is given for light polarised across c, where the crystal conducts best. That polarisation's ε₁ first rises through zero at 0.47 eV, but with an ε₂ of 5.0 that is too damped to count as a plasmon. The lowest zero that is sharp, or has little loss, is the plasmon at 16.73 eV.", "Up to 8 eV, the mean ε₂ of the transitions between bands has local peaks of 8.8 at 1.0 eV, 12 at 2.4 eV and 12 at 4.2 eV. For light polarised across c, the ε₂ of the transitions between bands first reaches 1 at 0.47 eV. A clear window, in which it stays under 1 just above the plasmon, is looked for only where the plasmon lies under 5 eV.", "Between 0.5 and 5 eV, a small sphere of it in water absorbs with its most prominent peak at 3.00 eV, where its cross-section for each volume is 23 μm² per μm³ and ε is 1.4 + 8.1i for the polarisation that absorbs most. By 5 eV that cross-section has risen further, to 41. The sphere's plasmon needs ε₁ near −3.5 and a small ε₂.", "From 0.3 eV, the lowest energy that is looked at, to 0.41 eV the crystal is hyperbolic: ε₁ is negative for one polarisation and positive for another, and in both larger in size than ε₂. The loss matters least at 0.32 eV, where ε is −22 + 12i across c and 7.1 + 3.8i along c. Its upper end is set by the negative ε₁, and just beyond it ε is −5.8 + 5.8i across c."]}, "run_times": {"this_property": ["r²SCAN+rVV10 single point with independent-particle optics (10 atoms, 320 k-points, 151 bands, k·p interpolation between the k-points): 32 s on 16 vCPUs (AMD EPYC)."]}}